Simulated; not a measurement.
{"material": "amorphous Ta₀.₇Si₀.₃O₁.₇₁N₀.₄₃ on 4H-SiC", "family": "amorphous insulators on GaN and silicon carbide", "design": {"channel": "4H-SiC", "host": "Ta", "guest": "Si", "share": 0.3, "nitrogen": 0.2}, "what": "one periodic stack of amorphous Ta₀.₇Si₀.₃O₁.₇₁N₀.₄₃ and 4H-SiC(0001), with two interfaces", "formula": "Ta21C120H24N15O60Si129", "method": "Quenched from the melt with the learned potential PET-MAD, and partly relaxed in r²SCAN with the channel's inner planes held. The barriers use this stack's line-up, HSE06 edges for the channel, and dielectric-dependent PBE0 edges for the vibrating glass. The channel is two mirrored halves, whose backs are capped with hydrogen and face each other across a gap.", "check_against_measurements": {"summary": "Barriers for holes were compared with 18 photoemission values from three groups, mostly of simple oxides on GaN. A change of insulator within one group's values was 0.63 eV off, against 1.03 eV for predicting no change, but among the metal oxides alone it was hardly better than predicting no change. Barriers for electrons failed the same check (1.6 eV off, no better than no change), and oxynitrides, the interface's own dipole and the other properties are unchecked.", "properties": {"barrier for holes": {"bar": "missed, with an error in a change of 0.63 eV, where 0.5 was allowed and predicting no change gives 1.03", "least_change_taken_as_resolved": "0.65 eV"}}, "failed": {"barrier for electrons": "an error in a change of 1.63 eV, against a bar of 0.50 and 1.60 for predicting no change"}}, "known_limit": "Against 12 measured cases on GaN and SiC, ten of this method's conduction edges were within about 0.8 eV, as often high as low. MgO's was about 3 eV too low, and that of an oxide of Al and Ti 1.5 eV too high. So a change in the barrier for electrons between insulators was no better than predicting none.", "caveats": ["By our own rule, a cell is partly crystallised if its cations' strongest Bragg peak is over half a perfect crystal's. Glassy ones have 0.15 to 0.4 of it, and some lie between.", "The hybrid's gaps of these glasses can miss those of real films by about 2 eV either way. Silica's is 9.9 eV against a measured 8.9 (Afanas'ev and Stesmans, 2000), and MgO's barriers on GaN are 2.3 eV for holes and 0.1 for electrons, against a measured 1.2 and 2.8 (Supardan and colleagues, 2019)."], "quench_ps": 13.8, "partly_crystallised": false, "strongest_bragg_peak_of_the_cations": 0.346, "barriers_ev": {"electrons": 0.768, "holes": 0.976}, "r2scan_gap_at_one_k_point_ev": 1.854, "largest_force_left_ev_angstrom": 0.082, "structure_from_learned_potential": {"lattice_angstrom": [[9.228, 5.328, 0.0], [-9.228, 5.328, 0.0], [0.0, 0.0, 44.847]], "sites_fractional": [["Si", 0.9998, 0.5026, 0.6123], ["Si", 0.1633, 0.8374, 0.6111], ["Si", 0.9942, 0.004, 0.6104], ["Si", 0.165, 0.3364, 0.6088], ["Si", 0.3325, 0.6745, 0.6117], ["Si", 0.3275, 0.1671, 0.6111], ["Si", 0.5003, 0.5016, 0.6118], ["Si", 0.6673, 0.838, 0.6118], ["Si", 0.4969, 0.0028, 0.6112], ["Si", 0.6614, 0.3293, 0.6129], ["Si", 0.8304, 0.669, 0.6119], ["Si", 0.8263, 0.17, 0.6112], ["C", 0.1641, 0.6696, 0.5974], ["C", 0.3305, 0.0021, 0.5969], ["C", 0.163, 0.1681, 0.5964], ["C", 0.3344, 0.5057, 0.598], ["C", 0.5003, 0.8368, 0.5976], ["C", 0.497, 0.3335, 0.5979], ["C", 0.6651, 0.6695, 0.5976], ["C", 0.8299, 0.0044, 0.597], ["C", 0.6618, 0.1681, 0.5965], ["C", 0.8304, 0.5002, 0.5988], ["C", 0.9958, 0.8357, 0.5976], ["C", 0.9967, 0.3354, 0.5973], ["Si", 0.166, 0.6672, 0.5552], ["Si", 0.3331, 0.0004, 0.5549], ["Si", 0.166, 0.1665, 0.5545], ["Si", 0.3342, 0.5016, 0.5552], ["Si", 0.5003, 0.834, 0.5552], ["Si", 0.4997, 0.3331, 0.5554], ["Si", 0.6664, 0.6672, 0.5552], ["Si", 0.8325, 0.0007, 0.5549], ["Si", 0.6656, 0.1671, 0.5549], ["Si", 0.8327, 0.4998, 0.5557], ["Si", 0.9991, 0.8334, 0.5551], ["Si", 0.9989, 0.3336, 0.555], ["C", 0.1667, 0.5, 0.541], ["C", 0.3333, 0.8333, 0.541], ["C", 0.1667, 1.0, 0.541], ["C", 0.3333, 0.3333, 0.541], ["C", 0.5, 0.6667, 0.541], ["C", 0.5, 0.1667, 0.541], ["C", 0.6667, 0.5, 0.541], ["C", 0.8333, 0.8333, 0.541], ["C", 0.6667, 1.0, 0.541], ["C", 0.8333, 0.3333, 0.541], ["C", 0.0, 0.6667, 0.541], ["C", 0.0, 0.1667, 0.541], ["Si", 0.1667, 0.5, 0.4988], ["Si", 0.3333, 0.8333, 0.4988], ["Si", 0.1667, 1.0, 0.4988], ["Si", 0.3333, 0.3333, 0.4988], ["Si", 0.5, 0.6667, 0.4988], ["Si", 0.5, 0.1667, 0.4988], ["Si", 0.6667, 0.5, 0.4988], ["Si", 0.8333, 0.8333, 0.4988], ["Si", 0.6667, 1.0, 0.4988], ["Si", 0.8333, 0.3333, 0.4988], ["Si", 0.0, 0.6667, 0.4988], ["Si", 0.0, 0.1667, 0.4988], ["C", 0.1667, 0.6667, 0.4847], ["C", 0.3333, 0.0, 0.4847], ["C", 0.1667, 0.1667, 0.4847], ["C", 0.3333, 0.5, 0.4847], ["C", 0.5, 0.8333, 0.4847], ["C", 0.5, 0.3333, 0.4847], ["C", 0.6667, 0.6667, 0.4847], ["C", 0.8333, 0.0, 0.4847], ["C", 0.6667, 0.1667, 0.4847], ["C", 0.8333, 0.5, 0.4847], ["C", 0.0, 0.8333, 0.4847], ["C", 0.0, 0.3333, 0.4847], ["Si", 0.1667, 0.6667, 0.4426], ["Si", 0.3333, 0.0, 0.4426], ["Si", 0.1667, 0.1667, 0.4426], ["Si", 0.3333, 0.5, 0.4426], ["Si", 0.5, 0.8333, 0.4426], ["Si", 0.5, 0.3333, 0.4426], ["Si", 0.6667, 0.6667, 0.4426], ["Si", 0.8333, 0.0, 0.4426], ["Si", 0.6667, 0.1667, 0.4426], ["Si", 0.8333, 0.5, 0.4426], ["Si", 0.0, 0.8333, 0.4426], ["Si", 0.0, 0.3333, 0.4426], ["C", 1.0, 0.5, 0.4287], ["C", 0.1667, 0.8333, 0.4287], ["C", 0.0, 0.0, 0.4287], ["C", 0.1667, 0.3333, 0.4287], ["C", 0.3333, 0.6667, 0.4287], ["C", 0.3333, 0.1667, 0.4287], ["C", 0.5, 0.5, 0.4287], ["C", 0.6667, 0.8333, 0.4287], ["C", 0.5, 1.0, 0.4287], ["C", 0.6667, 0.3333, 0.4287], ["C", 0.8333, 0.6667, 0.4287], ["C", 0.8333, 0.1667, 0.4287], ["Si", 1.0, 0.5, 0.3865], ["Si", 0.1667, 0.8333, 0.3865], ["Si", 0.0, 0.0, 0.3865], ["Si", 0.1667, 0.3333, 0.3865], ["Si", 0.3333, 0.6667, 0.3865], ["Si", 0.3333, 0.1667, 0.3865], ["Si", 0.5, 0.5, 0.3865], ["Si", 0.6667, 0.8333, 0.3865], ["Si", 0.5, 1.0, 0.3865], ["Si", 0.6667, 0.3333, 0.3865], ["Si", 0.8333, 0.6667, 0.3865], ["Si", 0.8333, 0.1667, 0.3865], ["C", 0.1667, 0.6667, 0.3724], ["C", 0.3333, 0.0, 0.3724], ["C", 0.1667, 0.1667, 0.3724], ["C", 0.3333, 0.5, 0.3724], ["C", 0.5, 0.8333, 0.3724], ["C", 0.5, 0.3333, 0.3724], ["C", 0.6667, 0.6667, 0.3724], ["C", 0.8333, 0.0, 0.3724], ["C", 0.6667, 0.1667, 0.3724], ["C", 0.8333, 0.5, 0.3724], ["C", 0.0, 0.8333, 0.3724], ["C", 0.0, 0.3333, 0.3724], ["H", 0.1667, 0.6667, 0.3486], ["H", 0.3333, 0.0, 0.3486], ["H", 0.1667, 0.1667, 0.3486], ["H", 0.3333, 0.5, 0.3486], ["H", 0.5, 0.8333, 0.3486], ["H", 0.5, 0.3333, 0.3486], ["H", 0.6667, 0.6667, 0.3486], ["H", 0.8333, 0.0, 0.3486], ["H", 0.6667, 0.1667, 0.3486], ["H", 0.8333, 0.5, 0.3486], ["H", 0.0, 0.8333, 0.3486], ["H", 0.0, 0.3333, 0.3486], ["Si", 0.0012, 0.5081, 0.0003], ["Si", 0.1742, 0.8432, 0.0017], ["Si", 0.0115, 0.0109, 0.0006], ["Si", 0.1794, 0.339, 0.9979], ["Si", 0.3366, 0.6746, 0.9979], ["Si", 0.3471, 0.1709, 0.9993], ["Si", 0.5008, 0.5011, 0.9989], ["Si", 0.675, 0.8342, 0.9986], ["Si", 0.5023, 0.0027, 0.9999], ["Si", 0.6738, 0.3459, 0.0004], ["Si", 0.8366, 0.6724, 0.0005], ["Si", 0.8384, 0.1712, 0.0069], ["C", 0.1699, 0.6712, 0.0138], ["C", 0.3415, 0.0058, 0.0158], ["C", 0.1785, 0.1738, 0.0138], ["C", 0.3372, 0.5079, 0.0131], ["C", 0.5075, 0.8377, 0.0123], ["C", 0.5065, 0.3388, 0.0145], ["C", 0.6683, 0.6687, 0.014], ["C", 0.8382, 0.0039, 0.0139], ["C", 0.6708, 0.173, 0.0129], ["C", 0.8374, 0.5066, 0.0155], ["C", 0.0038, 0.84, 0.0141], ["C", 0.0071, 0.339, 0.0121], ["Si", 0.1673, 0.6674, 0.056], ["Si", 0.3346, 0.0011, 0.0568], ["Si", 0.1698, 0.1681, 0.0558], ["Si", 0.3342, 0.5016, 0.0554], ["Si", 0.5007, 0.833, 0.0554], ["Si", 0.5009, 0.3346, 0.0562], ["Si", 0.6661, 0.6663, 0.0559], ["Si", 0.8337, 0.9997, 0.0568], ["Si", 0.6664, 0.1676, 0.0566], ["Si", 0.8335, 0.5017, 0.0567], ["Si", 0.0007, 0.8344, 0.0562], ["Si", 0.0022, 0.3348, 0.0563], ["C", 0.1667, 0.5, 0.0701], ["C", 0.3333, 0.8333, 0.0701], ["C", 0.1667, 1.0, 0.0701], ["C", 0.3333, 0.3333, 0.0701], ["C", 0.5, 0.6667, 0.0701], ["C", 0.5, 0.1667, 0.0701], ["C", 0.6667, 0.5, 0.0701], ["C", 0.8333, 0.8333, 0.0701], ["C", 0.6667, 1.0, 0.0701], ["C", 0.8333, 0.3333, 0.0701], ["C", 0.0, 0.6667, 0.0701], ["C", 0.0, 0.1667, 0.0701], ["Si", 0.1667, 0.5, 0.1123], ["Si", 0.3333, 0.8333, 0.1123], ["Si", 0.1667, 1.0, 0.1123], ["Si", 0.3333, 0.3333, 0.1123], ["Si", 0.5, 0.6667, 0.1123], ["Si", 0.5, 0.1667, 0.1123], ["Si", 0.6667, 0.5, 0.1123], ["Si", 0.8333, 0.8333, 0.1123], ["Si", 0.6667, 1.0, 0.1123], ["Si", 0.8333, 0.3333, 0.1123], ["Si", 0.0, 0.6667, 0.1123], ["Si", 0.0, 0.1667, 0.1123], ["C", 0.1667, 0.6667, 0.1263], ["C", 0.3333, 0.0, 0.1263], ["C", 0.1667, 0.1667, 0.1263], ["C", 0.3333, 0.5, 0.1263], ["C", 0.5, 0.8333, 0.1263], ["C", 0.5, 0.3333, 0.1263], ["C", 0.6667, 0.6667, 0.1263], ["C", 0.8333, 0.0, 0.1263], ["C", 0.6667, 0.1667, 0.1263], ["C", 0.8333, 0.5, 0.1263], ["C", 0.0, 0.8333, 0.1263], ["C", 0.0, 0.3333, 0.1263], ["Si", 0.1667, 0.6667, 0.1684], ["Si", 0.3333, 0.0, 0.1684], ["Si", 0.1667, 0.1667, 0.1684], ["Si", 0.3333, 0.5, 0.1684], ["Si", 0.5, 0.8333, 0.1684], ["Si", 0.5, 0.3333, 0.1684], ["Si", 0.6667, 0.6667, 0.1684], ["Si", 0.8333, 0.0, 0.1684], ["Si", 0.6667, 0.1667, 0.1684], ["Si", 0.8333, 0.5, 0.1684], ["Si", 0.0, 0.8333, 0.1684], ["Si", 0.0, 0.3333, 0.1684], ["C", 1.0, 0.5, 0.1823], ["C", 0.1667, 0.8333, 0.1823], ["C", 0.0, 0.0, 0.1823], ["C", 0.1667, 0.3333, 0.1823], ["C", 0.3333, 0.6667, 0.1823], ["C", 0.3333, 0.1667, 0.1823], ["C", 0.5, 0.5, 0.1823], ["C", 0.6667, 0.8333, 0.1823], ["C", 0.5, 1.0, 0.1823], ["C", 0.6667, 0.3333, 0.1823], ["C", 0.8333, 0.6667, 0.1823], ["C", 0.8333, 0.1667, 0.1823], ["Si", 1.0, 0.5, 0.2246], ["Si", 0.1667, 0.8333, 0.2246], ["Si", 0.0, 0.0, 0.2246], ["Si", 0.1667, 0.3333, 0.2246], ["Si", 0.3333, 0.6667, 0.2246], ["Si", 0.3333, 0.1667, 0.2246], ["Si", 0.5, 0.5, 0.2246], ["Si", 0.6667, 0.8333, 0.2246], ["Si", 0.5, 1.0, 0.2246], ["Si", 0.6667, 0.3333, 0.2246], ["Si", 0.8333, 0.6667, 0.2246], ["Si", 0.8333, 0.1667, 0.2246], ["C", 0.1667, 0.6667, 0.2386], ["C", 0.3333, 0.0, 0.2386], ["C", 0.1667, 0.1667, 0.2386], ["C", 0.3333, 0.5, 0.2386], ["C", 0.5, 0.8333, 0.2386], ["C", 0.5, 0.3333, 0.2386], ["C", 0.6667, 0.6667, 0.2386], ["C", 0.8333, 0.0, 0.2386], ["C", 0.6667, 0.1667, 0.2386], ["C", 0.8333, 0.5, 0.2386], ["C", 0.0, 0.8333, 0.2386], ["C", 0.0, 0.3333, 0.2386], ["H", 0.1667, 0.6667, 0.2625], ["H", 0.3333, 0.0, 0.2625], ["H", 0.1667, 0.1667, 0.2625], ["H", 0.3333, 0.5, 0.2625], ["H", 0.5, 0.8333, 0.2625], ["H", 0.5, 0.3333, 0.2625], ["H", 0.6667, 0.6667, 0.2625], ["H", 0.8333, 0.0, 0.2625], ["H", 0.6667, 0.1667, 0.2625], ["H", 0.8333, 0.5, 0.2625], ["H", 0.0, 0.8333, 0.2625], ["H", 0.0, 0.3333, 0.2625], ["Ta", 0.1244, 0.4885, 0.8156], ["O", 0.8175, 0.6632, 0.649], ["O", 0.6073, 0.0514, 0.8579], ["N", 0.1673, 0.8559, 0.6495], ["O", 0.5847, 0.6044, 0.7719], ["Ta", 0.6462, 0.1374, 0.6759], ["O", 0.4855, 0.2955, 0.9153], ["O", 0.2028, 0.8718, 0.9667], ["O", 0.1767, 0.1648, 0.9184], ["Ta", 0.1572, 0.0049, 0.6725], ["O", 0.6577, 0.6546, 0.9177], ["O", 0.0958, 0.7352, 0.9232], ["N", 0.8626, 0.5037, 0.6965], ["O", 0.9915, 0.6944, 0.8663], ["Ta", 0.748, 0.4341, 0.7305], ["O", 0.9182, 0.1428, 0.9262], ["O", 0.9831, 0.9432, 0.6989], ["O", 0.7385, 0.7521, 0.8607], ["O", 0.8529, 0.3331, 0.7471], ["O", 0.8186, 0.8336, 0.7888], ["N", 0.7934, 0.083, 0.6995], ["O", 0.4735, 0.3596, 0.8077], ["N", 0.653, 0.3168, 0.6524], ["Ta", 0.3848, 0.7979, 0.7927], ["O", 0.7211, 0.2147, 0.9192], ["O", 0.0184, 0.4174, 0.9112], ["O", 0.5062, 0.7536, 0.8712], ["O", 0.0107, 0.5026, 0.6486], ["Ta", 0.5067, 0.6217, 0.7299], ["Si", 0.7502, 0.6589, 0.7838], ["Ta", 0.9063, 0.2007, 0.7333], ["Ta", 0.5282, 0.1631, 0.9317], ["O", 0.5001, 0.0095, 0.9636], ["Ta", 0.3776, 0.451, 0.7907], ["O", 0.2738, 0.7146, 0.8968], ["Ta", 0.3213, 0.8373, 0.6756], ["O", 0.4835, 0.4811, 0.9633], ["O", 0.0358, 0.9961, 0.855], ["Si", 0.2434, 0.243, 0.7372], ["N", 0.0538, 0.3837, 0.701], ["Si", 0.8405, 0.5172, 0.9476], ["N", 0.4924, 0.002, 0.6497], ["Si", 0.7596, 0.9498, 0.7911], ["O", 0.6716, 0.3068, 0.8334], ["O", 0.9875, 0.0051, 0.6473], ["Si", 0.6174, 0.4228, 0.8296], ["O", 0.1709, 0.3429, 0.6453], ["Si", 0.8845, 0.2539, 0.9085], ["N", 0.6018, 0.2158, 0.7154], ["Ta", 0.7742, 0.1982, 0.8376], ["Ta", 0.9267, 0.8342, 0.8737], ["O", 0.3745, 0.6077, 0.8102], ["N", 0.6103, 0.4855, 0.7114], ["O", 0.4851, 0.9402, 0.7035], ["N", 0.369, 0.4785, 0.9026], ["Si", 0.021, 0.5159, 0.685], ["Ta", 0.222, 0.397, 0.6842], ["O", 0.6934, 0.3638, 0.9634], ["Ta", 0.4331, 0.8791, 0.8684], ["O", 0.1733, 0.6404, 0.7888], ["O", 0.5638, 0.4614, 0.86], ["Si", 0.0143, 0.0627, 0.9298], ["Ta", 0.6742, 0.4934, 0.6707], ["O", 0.8502, 0.5194, 0.9124], ["O", 0.3006, 0.1578, 0.6473], ["O", 0.9742, 0.5081, 0.9647], ["O", 0.8805, 0.2376, 0.872], ["O", 0.38, 0.1782, 0.9637], ["O", 0.5881, 0.8699, 0.7968], ["O", 0.8038, 0.1725, 0.6471], ["O", 0.6863, 0.8505, 0.6485], ["N", 0.3498, 0.8525, 0.8308], ["O", 0.9271, 0.3591, 0.8131], ["N", 0.2652, 0.9688, 0.7017], ["O", 0.1643, 0.6676, 0.6943], ["O", 0.0122, 0.0259, 0.9653], ["O", 0.3855, 0.5709, 0.695], ["N", 0.9145, 0.8894, 0.9165], ["O", 0.8146, 0.592, 0.7595], ["O", 0.5171, 0.4974, 0.6485], ["Ta", 0.5481, 0.605, 0.8827], ["O", 0.4067, 0.9533, 0.7662], ["N", 0.8302, 0.6618, 0.9623], ["Ta", 0.054, 0.5957, 0.892], ["O", 0.3303, 0.6962, 0.6478], ["O", 0.1845, 0.3474, 0.8055], ["O", 0.3331, 0.7014, 0.9618], ["Si", 0.7829, 0.7656, 0.9399], ["Ta", 0.4206, 0.0561, 0.7309], ["O", 0.195, 0.3408, 0.9624], ["O", 0.7089, 0.8342, 0.9629], ["N", 0.3422, 0.4178, 0.7484], ["Ta", 0.2929, 0.823, 0.935], ["O", 0.8011, 0.05, 0.7613], ["O", 0.6802, 0.778, 0.7099], ["O", 0.4325, 0.7164, 0.7499], ["N", 0.4159, 0.9892, 0.908], ["O", 0.0755, 0.191, 0.7452], ["Ta", 0.8088, 0.9224, 0.6834], ["O", 0.321, 0.1539, 0.7477], ["Ta", 0.3428, 0.3476, 0.932], ["O", 0.2349, 0.2363, 0.6996], ["O", 0.7397, 0.5743, 0.8145], ["O", 0.8197, 0.068, 0.8182], ["O", 0.1237, 0.5388, 0.8547]]}, "structure_after_r2scan": {"lattice_angstrom": [[9.228, 5.328, 0.0], [-9.228, 5.328, 0.0], [0.0, 0.0, 44.847]], "sites_fractional": [["Si", 0.9982, 0.4968, 0.6119], ["Si", 0.1617, 0.8308, 0.6106], ["Si", 0.9928, 0.9996, 0.6104], ["Si", 0.1646, 0.3322, 0.609], ["Si", 0.331, 0.6686, 0.6111], ["Si", 0.3245, 0.1607, 0.6111], ["Si", 0.4996, 0.4969, 0.6113], ["Si", 0.6655, 0.8322, 0.6109], ["Si", 0.4955, 0.9966, 0.6118], ["Si", 0.6592, 0.3248, 0.6118], ["Si", 0.8291, 0.6643, 0.612], ["Si", 0.8271, 0.1663, 0.6107], ["C", 0.1623, 0.6639, 0.5971], ["C", 0.33, 0.9973, 0.597], ["C", 0.1616, 0.1644, 0.5964], ["C", 0.3335, 0.5012, 0.5979], ["C", 0.4989, 0.8323, 0.5974], ["C", 0.4942, 0.3282, 0.5976], ["C", 0.6643, 0.665, 0.5972], ["C", 0.8289, 0.0003, 0.5968], ["C", 0.6608, 0.163, 0.5965], ["C", 0.8295, 0.4963, 0.5986], ["C", 0.9947, 0.8315, 0.5975], ["C", 0.9968, 0.3314, 0.5971], ["Si", 0.1657, 0.6661, 0.5551], ["Si", 0.3333, 0.9997, 0.5551], ["Si", 0.1657, 0.1659, 0.5546], ["Si", 0.3341, 0.5008, 0.5552], ["Si", 0.5, 0.8335, 0.5552], ["Si", 0.4989, 0.3319, 0.5553], ["Si", 0.6663, 0.6663, 0.5551], ["Si", 0.8325, 0.0002, 0.5549], ["Si", 0.6651, 0.1658, 0.5549], ["Si", 0.8327, 0.4993, 0.5557], ["Si", 0.9987, 0.8326, 0.5552], ["Si", 0.9991, 0.3329, 0.5549], ["C", 0.1667, 0.5, 0.541], ["C", 0.3333, 0.8333, 0.541], ["C", 0.1667, 1.0, 0.541], ["C", 0.3333, 0.3333, 0.541], ["C", 0.5, 0.6667, 0.541], ["C", 0.5, 0.1667, 0.541], ["C", 0.6667, 0.5, 0.541], ["C", 0.8333, 0.8333, 0.541], ["C", 0.6667, 1.0, 0.541], ["C", 0.8333, 0.3333, 0.541], ["C", 0.0, 0.6667, 0.541], ["C", 0.0, 0.1667, 0.541], ["Si", 0.1667, 0.5, 0.4988], ["Si", 0.3333, 0.8333, 0.4988], ["Si", 0.1667, 1.0, 0.4988], ["Si", 0.3333, 0.3333, 0.4988], ["Si", 0.5, 0.6667, 0.4988], ["Si", 0.5, 0.1667, 0.4988], ["Si", 0.6667, 0.5, 0.4988], ["Si", 0.8333, 0.8333, 0.4988], ["Si", 0.6667, 1.0, 0.4988], ["Si", 0.8333, 0.3333, 0.4988], ["Si", 0.0, 0.6667, 0.4988], ["Si", 0.0, 0.1667, 0.4988], ["C", 0.1667, 0.6667, 0.4847], ["C", 0.3333, 0.0, 0.4847], ["C", 0.1667, 0.1667, 0.4847], ["C", 0.3333, 0.5, 0.4847], ["C", 0.5, 0.8333, 0.4847], ["C", 0.5, 0.3333, 0.4847], ["C", 0.6667, 0.6667, 0.4847], ["C", 0.8333, 0.0, 0.4847], ["C", 0.6667, 0.1667, 0.4847], ["C", 0.8333, 0.5, 0.4847], ["C", 0.0, 0.8333, 0.4847], ["C", 0.0, 0.3333, 0.4847], ["Si", 0.1667, 0.6667, 0.4426], ["Si", 0.3333, 0.0, 0.4426], ["Si", 0.1667, 0.1667, 0.4426], ["Si", 0.3333, 0.5, 0.4426], ["Si", 0.5, 0.8333, 0.4426], ["Si", 0.5, 0.3333, 0.4426], ["Si", 0.6667, 0.6667, 0.4426], ["Si", 0.8333, 0.0, 0.4426], ["Si", 0.6667, 0.1667, 0.4426], ["Si", 0.8333, 0.5, 0.4426], ["Si", 0.0, 0.8333, 0.4426], ["Si", 0.0, 0.3333, 0.4426], ["C", 1.0, 0.5, 0.4287], ["C", 0.1667, 0.8333, 0.4287], ["C", 0.0, 0.0, 0.4287], ["C", 0.1667, 0.3333, 0.4287], ["C", 0.3333, 0.6667, 0.4287], ["C", 0.3333, 0.1667, 0.4287], ["C", 0.5, 0.5, 0.4287], ["C", 0.6667, 0.8333, 0.4287], ["C", 0.5, 1.0, 0.4287], ["C", 0.6667, 0.3333, 0.4287], ["C", 0.8333, 0.6667, 0.4287], ["C", 0.8333, 0.1667, 0.4287], ["Si", 1.0, 0.5, 0.3865], ["Si", 0.1667, 0.8333, 0.3865], ["Si", 0.0, 0.0, 0.3865], ["Si", 0.1667, 0.3333, 0.3865], ["Si", 0.3333, 0.6667, 0.3865], ["Si", 0.3333, 0.1667, 0.3865], ["Si", 0.5, 0.5, 0.3865], ["Si", 0.6667, 0.8333, 0.3865], ["Si", 0.5, 1.0, 0.3865], ["Si", 0.6667, 0.3333, 0.3865], ["Si", 0.8333, 0.6667, 0.3865], ["Si", 0.8333, 0.1667, 0.3865], ["C", 0.1667, 0.6667, 0.3724], ["C", 0.3333, 0.0, 0.3724], ["C", 0.1667, 0.1667, 0.3724], ["C", 0.3333, 0.5, 0.3724], ["C", 0.5, 0.8333, 0.3724], ["C", 0.5, 0.3333, 0.3724], ["C", 0.6667, 0.6667, 0.3724], ["C", 0.8333, 0.0, 0.3724], ["C", 0.6667, 0.1667, 0.3724], ["C", 0.8333, 0.5, 0.3724], ["C", 0.0, 0.8333, 0.3724], ["C", 0.0, 0.3333, 0.3724], ["H", 0.1667, 0.6667, 0.3486], ["H", 0.3333, 0.0, 0.3486], ["H", 0.1667, 0.1667, 0.3486], ["H", 0.3333, 0.5, 0.3486], ["H", 0.5, 0.8333, 0.3486], ["H", 0.5, 0.3333, 0.3486], ["H", 0.6667, 0.6667, 0.3486], ["H", 0.8333, 0.0, 0.3486], ["H", 0.6667, 0.1667, 0.3486], ["H", 0.8333, 0.5, 0.3486], ["H", 0.0, 0.8333, 0.3486], ["H", 0.0, 0.3333, 0.3486], ["Si", 0.0004, 0.505, 0.0001], ["Si", 0.17, 0.8371, 0.0006], ["Si", 0.0093, 0.0061, 0.0009], ["Si", 0.1762, 0.3348, 0.9977], ["Si", 0.3342, 0.6711, 0.9975], ["Si", 0.3432, 0.1662, 0.9991], ["Si", 0.4978, 0.4957, 0.9985], ["Si", 0.6722, 0.8297, 0.9987], ["Si", 0.5015, 0.9999, 0.0004], ["Si", 0.6722, 0.3401, 0.0004], ["Si", 0.8337, 0.667, 0.0006], ["Si", 0.8368, 0.1676, 0.0067], ["C", 0.1684, 0.6681, 0.0136], ["C", 0.3372, 0.0001, 0.015], ["C", 0.1758, 0.1703, 0.0139], ["C", 0.3352, 0.5045, 0.0127], ["C", 0.5055, 0.8342, 0.0122], ["C", 0.5047, 0.3342, 0.0142], ["C", 0.6657, 0.6641, 0.0139], ["C", 0.8363, 0.0004, 0.0138], ["C", 0.6697, 0.1694, 0.0136], ["C", 0.836, 0.5022, 0.0153], ["C", 0.0018, 0.8355, 0.014], ["C", 0.0054, 0.3361, 0.012], ["Si", 0.167, 0.667, 0.0557], ["Si", 0.3335, 0.9999, 0.0563], ["Si", 0.1696, 0.1677, 0.0557], ["Si", 0.3339, 0.5011, 0.0551], ["Si", 0.5003, 0.8322, 0.0552], ["Si", 0.5008, 0.3339, 0.0559], ["Si", 0.6653, 0.6654, 0.0557], ["Si", 0.8333, 0.9993, 0.0567], ["Si", 0.6664, 0.1671, 0.0568], ["Si", 0.8333, 0.5009, 0.0566], ["Si", 0.0006, 0.8336, 0.056], ["Si", 0.0017, 0.3343, 0.0562], ["C", 0.1667, 0.5, 0.0701], ["C", 0.3333, 0.8333, 0.0701], ["C", 0.1667, 1.0, 0.0701], ["C", 0.3333, 0.3333, 0.0701], ["C", 0.5, 0.6667, 0.0701], ["C", 0.5, 0.1667, 0.0701], ["C", 0.6667, 0.5, 0.0701], ["C", 0.8333, 0.8333, 0.0701], ["C", 0.6667, 1.0, 0.0701], ["C", 0.8333, 0.3333, 0.0701], ["C", 0.0, 0.6667, 0.0701], ["C", 0.0, 0.1667, 0.0701], ["Si", 0.1667, 0.5, 0.1123], ["Si", 0.3333, 0.8333, 0.1123], ["Si", 0.1667, 1.0, 0.1123], ["Si", 0.3333, 0.3333, 0.1123], ["Si", 0.5, 0.6667, 0.1123], ["Si", 0.5, 0.1667, 0.1123], ["Si", 0.6667, 0.5, 0.1123], ["Si", 0.8333, 0.8333, 0.1123], ["Si", 0.6667, 1.0, 0.1123], ["Si", 0.8333, 0.3333, 0.1123], ["Si", 0.0, 0.6667, 0.1123], ["Si", 0.0, 0.1667, 0.1123], ["C", 0.1667, 0.6667, 0.1263], ["C", 0.3333, 0.0, 0.1263], ["C", 0.1667, 0.1667, 0.1263], ["C", 0.3333, 0.5, 0.1263], ["C", 0.5, 0.8333, 0.1263], ["C", 0.5, 0.3333, 0.1263], ["C", 0.6667, 0.6667, 0.1263], ["C", 0.8333, 0.0, 0.1263], ["C", 0.6667, 0.1667, 0.1263], ["C", 0.8333, 0.5, 0.1263], ["C", 0.0, 0.8333, 0.1263], ["C", 0.0, 0.3333, 0.1263], ["Si", 0.1667, 0.6667, 0.1684], ["Si", 0.3333, 0.0, 0.1684], ["Si", 0.1667, 0.1667, 0.1684], ["Si", 0.3333, 0.5, 0.1684], ["Si", 0.5, 0.8333, 0.1684], ["Si", 0.5, 0.3333, 0.1684], ["Si", 0.6667, 0.6667, 0.1684], ["Si", 0.8333, 0.0, 0.1684], ["Si", 0.6667, 0.1667, 0.1684], ["Si", 0.8333, 0.5, 0.1684], ["Si", 0.0, 0.8333, 0.1684], ["Si", 0.0, 0.3333, 0.1684], ["C", 1.0, 0.5, 0.1823], ["C", 0.1667, 0.8333, 0.1823], ["C", 0.0, 0.0, 0.1823], ["C", 0.1667, 0.3333, 0.1823], ["C", 0.3333, 0.6667, 0.1823], ["C", 0.3333, 0.1667, 0.1823], ["C", 0.5, 0.5, 0.1823], ["C", 0.6667, 0.8333, 0.1823], ["C", 0.5, 1.0, 0.1823], ["C", 0.6667, 0.3333, 0.1823], ["C", 0.8333, 0.6667, 0.1823], ["C", 0.8333, 0.1667, 0.1823], ["Si", 1.0, 0.5, 0.2246], ["Si", 0.1667, 0.8333, 0.2246], ["Si", 0.0, 0.0, 0.2246], ["Si", 0.1667, 0.3333, 0.2246], ["Si", 0.3333, 0.6667, 0.2246], ["Si", 0.3333, 0.1667, 0.2246], ["Si", 0.5, 0.5, 0.2246], ["Si", 0.6667, 0.8333, 0.2246], ["Si", 0.5, 1.0, 0.2246], ["Si", 0.6667, 0.3333, 0.2246], ["Si", 0.8333, 0.6667, 0.2246], ["Si", 0.8333, 0.1667, 0.2246], ["C", 0.1667, 0.6667, 0.2386], ["C", 0.3333, 0.0, 0.2386], ["C", 0.1667, 0.1667, 0.2386], ["C", 0.3333, 0.5, 0.2386], ["C", 0.5, 0.8333, 0.2386], ["C", 0.5, 0.3333, 0.2386], ["C", 0.6667, 0.6667, 0.2386], ["C", 0.8333, 0.0, 0.2386], ["C", 0.6667, 0.1667, 0.2386], ["C", 0.8333, 0.5, 0.2386], ["C", 0.0, 0.8333, 0.2386], ["C", 0.0, 0.3333, 0.2386], ["H", 0.1667, 0.6667, 0.2625], ["H", 0.3333, 0.0, 0.2625], ["H", 0.1667, 0.1667, 0.2625], ["H", 0.3333, 0.5, 0.2625], ["H", 0.5, 0.8333, 0.2625], ["H", 0.5, 0.3333, 0.2625], ["H", 0.6667, 0.6667, 0.2625], ["H", 0.8333, 0.0, 0.2625], ["H", 0.6667, 0.1667, 0.2625], ["H", 0.8333, 0.5, 0.2625], ["H", 0.0, 0.8333, 0.2625], ["H", 0.0, 0.3333, 0.2625], ["Ta", 0.1225, 0.4429, 0.8165], ["O", 0.8155, 0.6556, 0.6491], ["O", 0.5939, 0.0185, 0.8566], ["N", 0.1625, 0.8399, 0.6488], ["O", 0.5751, 0.5672, 0.7705], ["Ta", 0.6489, 0.1357, 0.6737], ["O", 0.4779, 0.2768, 0.9149], ["O", 0.1842, 0.8495, 0.9646], ["O", 0.164, 0.1525, 0.9178], ["Ta", 0.1496, 0.9851, 0.6721], ["O", 0.6463, 0.638, 0.9191], ["O", 0.0918, 0.744, 0.9122], ["N", 0.8482, 0.4719, 0.6957], ["O", 0.9699, 0.624, 0.8616], ["Ta", 0.7364, 0.403, 0.7301], ["O", 0.9004, 0.1166, 0.928], ["O", 0.9691, 0.9055, 0.6973], ["O", 0.7531, 0.7139, 0.8646], ["O", 0.8378, 0.2991, 0.7465], ["O", 0.8075, 0.7998, 0.7871], ["N", 0.7835, 0.0544, 0.6985], ["O", 0.4755, 0.3217, 0.806], ["N", 0.6488, 0.3088, 0.6511], ["Ta", 0.3698, 0.7551, 0.7921], ["O", 0.7092, 0.1954, 0.9171], ["O", 0.0019, 0.3873, 0.9113], ["O", 0.5073, 0.7251, 0.8684], ["O", 0.0053, 0.4892, 0.6482], ["Ta", 0.4942, 0.5849, 0.7293], ["Si", 0.7414, 0.6256, 0.7829], ["Ta", 0.8902, 0.165, 0.7333], ["Ta", 0.5211, 0.1452, 0.9313], ["O", 0.5068, 0.0136, 0.9644], ["Ta", 0.3722, 0.408, 0.7902], ["O", 0.2698, 0.6833, 0.8978], ["Ta", 0.3061, 0.8107, 0.6765], ["O", 0.4774, 0.4692, 0.963], ["O", 0.0537, 0.9348, 0.859], ["Si", 0.2281, 0.2013, 0.7374], ["N", 0.0381, 0.3542, 0.7001], ["Si", 0.8368, 0.5074, 0.9479], ["N", 0.493, 0.9929, 0.651], ["Si", 0.7454, 0.9126, 0.7906], ["O", 0.6749, 0.2808, 0.8338], ["O", 0.9844, 0.998, 0.6472], ["Si", 0.6151, 0.3921, 0.8294], ["O", 0.1739, 0.3371, 0.6455], ["Si", 0.8702, 0.2238, 0.9084], ["N", 0.5898, 0.1799, 0.7144], ["Ta", 0.7665, 0.1621, 0.8378], ["Ta", 0.9391, 0.7831, 0.8793], ["O", 0.3683, 0.564, 0.8093], ["N", 0.5971, 0.4519, 0.7109], ["O", 0.4491, 0.8815, 0.7076], ["N", 0.3689, 0.4581, 0.9018], ["Si", 0.0094, 0.4888, 0.6846], ["Ta", 0.2068, 0.3604, 0.6856], ["O", 0.6941, 0.3519, 0.9631], ["Ta", 0.4254, 0.8436, 0.8681], ["O", 0.1637, 0.5924, 0.7892], ["O", 0.5558, 0.4312, 0.8588], ["Si", 0.0044, 0.0433, 0.9302], ["Ta", 0.6705, 0.4815, 0.6707], ["O", 0.8514, 0.5113, 0.9127], ["O", 0.2941, 0.1426, 0.6472], ["O", 0.9783, 0.5098, 0.9641], ["O", 0.8716, 0.197, 0.8724], ["O", 0.3692, 0.1672, 0.9632], ["O", 0.5738, 0.8299, 0.7958], ["O", 0.8092, 0.172, 0.6468], ["O", 0.6805, 0.8382, 0.6474], ["N", 0.3369, 0.806, 0.8313], ["O", 0.9253, 0.3162, 0.813], ["N", 0.2612, 0.9533, 0.7008], ["O", 0.1496, 0.6422, 0.6944], ["O", 0.0129, 0.0168, 0.9657], ["O", 0.369, 0.5363, 0.6947], ["N", 0.9076, 0.8708, 0.9176], ["O", 0.8087, 0.5632, 0.7582], ["O", 0.5194, 0.4899, 0.6477], ["Ta", 0.5515, 0.5813, 0.8821], ["O", 0.3866, 0.9102, 0.7672], ["N", 0.8227, 0.6494, 0.9625], ["Ta", 0.0518, 0.563, 0.8899], ["O", 0.3299, 0.6884, 0.6472], ["O", 0.1804, 0.3008, 0.8051], ["O", 0.3269, 0.6952, 0.9613], ["Si", 0.7728, 0.7518, 0.9405], ["Ta", 0.4103, 0.017, 0.7312], ["O", 0.1887, 0.333, 0.9621], ["O", 0.7026, 0.8254, 0.963], ["N", 0.331, 0.3779, 0.7473], ["Ta", 0.2739, 0.8031, 0.9327], ["O", 0.7833, 0.0132, 0.7608], ["O", 0.6633, 0.7404, 0.7078], ["O", 0.4168, 0.6736, 0.7502], ["N", 0.4079, 0.9661, 0.9081], ["O", 0.0602, 0.1557, 0.7446], ["Ta", 0.7971, 0.8922, 0.6827], ["O", 0.3047, 0.1122, 0.7482], ["Ta", 0.3342, 0.3303, 0.9325], ["O", 0.2165, 0.1951, 0.6997], ["O", 0.7335, 0.5427, 0.8134], ["O", 0.8064, 0.0273, 0.8182], ["O", 0.1255, 0.493, 0.8558]]}, "definitions": "The barrier for holes is the channel's valence edge less the insulator's, and that for electrons is the insulator's conduction edge less the channel's. By our own rule, the glass's valence edge passes over one filled level for every 20 anions, which in oxides usually puts it 0.2 to 0.7 eV under the highest, and with nitrogen can put it further. Its conduction edge passes over up to as many empty levels that are spread over fewer than ten atoms.", "run_times": ["r²SCAN and HSE06 on the channel's crystal (8 atoms): 8 s on 16 vCPUs (Intel Xeon).", "melt, quench and vibrations of the glass with PET-MAD, 6 runs (104 atoms): 2,052 to 2,814 s each on 4 vCPUs (AMD EPYC).", "r²SCAN relaxation of the glass in the DFT code, 6 runs (104 atoms): 312 to 762 s each on 16 vCPUs (Intel Xeon).", "levels of the glass in the DFT code, once with HSE06 and twice with dielectric-dependent PBE0, 6 runs (104 atoms): 174 to 1,198 s each on 16 vCPUs (AMD EPYC, Intel Xeon).", "melt and quench of the insulator on the channel with PET-MAD, 10 runs (273 atoms): 737 to 3,133 s each on 16 vCPUs (AMD EPYC, Intel Xeon).", "r²SCAN relaxation of the stack in the DFT code, 10 runs (369 atoms): 167 to 811 s each on 16 vCPUs (Intel Xeon)."]}